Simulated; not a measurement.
{"formula": "ZrTiAuN", "space_group": "Cmcm", "property": "Bader charges", "method": {"name": "r²SCAN, with Bader's analysis of the density", "program": "our DFT code", "known_error": "In our tests on over 100 crystals, our DFT code's and VASP's mean charges of an element differed by 0.01 e in the median, and by about 0.3 e at most, in perchlorates, where our DFT code's match a calculation with all the electrons."}, "notes": ["A Bader charge is not an oxidation state: in a salt it's usually smaller, and in an alloy it also counts how the atoms share the space.", "Our own script averages the atoms' charges, and gives any maximum of the density on a bond between two like atoms of a non-metal or metalloid to those atoms.", "Electrons between the atoms, as in an electride, count as an atom's unless the density has a maximum there.", "The values leave out spin–orbit coupling."], "values": {"mean_charges_e": {"Zr": 1.75, "Ti": 1.49, "Au": -1.28, "N": -1.96}, "mean_basin_volumes_Å3": {"Zr": 13.2, "Ti": 10.1, "Au": 23.1, "N": 12.0}}, "structure": {"cell": {"a": 3.153, "b": 17.198, "c": 4.313}, "sites": [["Zr", "4c", 0, 0.1119, 0.25], ["Ti", "4c", 0, 0.2832, 0.25], ["Au", "4c", 0, 0.4505, 0.25], ["N", "4c", 0, 0.7041, 0.25]], "relaxed_in": "r²SCAN", "starting_structure": "a calculated one from the Open Quantum Materials Database"}, "ground_state": {"method": "r²SCAN", "program": "our DFT code", "energy_above_hull_meV_per_atom": 0, "magnetic_order": "none"}, "run_times": {"this_property": ["Our DFT code, r²SCAN single point with Bader charges (8 atoms, 972 k-points): 29 s on 4 vCPUs (AMD EPYC)."]}}